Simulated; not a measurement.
{"material": "amorphous Sm₀.₉Nb₀.₁O₁.₁₆N₀.₂₉ on GaN", "family": "amorphous insulators on GaN and silicon carbide", "design": {"channel": "GaN", "host": "Sm", "guest": "Nb", "share": 0.1, "nitrogen": 0.2}, "what": "one periodic stack of amorphous Sm₀.₉Nb₀.₁O₁.₁₆N₀.₂₉ and GaN(0001), with two interfaces", "formula": "Ga120Nb4Sm38H18N134O55", "method": "Quenched from the melt with the learned potential PET-MAD, and partly relaxed in r²SCAN (our DFT code) with the channel's inner planes held. The barriers use this stack's line-up, HSE06 edges for the channel, and dielectric-dependent PBE0 edges for the vibrating glass. The channel is two mirrored halves, whose backs are capped with hydrogen and face each other across a gap.", "check_against_measurements": {"summary": "Barriers for holes were compared with 18 photoemission values from three groups, mostly of simple oxides on GaN. A change of insulator within one group's values was 0.63 eV off, against 1.03 eV for predicting no change, but among the metal oxides alone it was hardly better than predicting no change. Barriers for electrons failed the same check (1.6 eV off, no better than no change), and oxynitrides, the interface's own dipole and the other properties are unchecked.", "properties": {"barrier for holes": {"bar": "missed, with an error in a change of 0.63 eV, where 0.5 was allowed and predicting no change gives 1.03", "least_change_taken_as_resolved": "0.65 eV"}}, "failed": {"barrier for electrons": "an error in a change of 1.63 eV, against a bar of 0.50 and 1.60 for predicting no change"}}, "known_limit": "Against 12 measured cases on GaN and SiC, ten of this method's conduction edges were within about 0.8 eV, as often high as low. MgO's was about 3 eV too low, and that of an oxide of Al and Ti 1.5 eV too high. So a change in the barrier for electrons between insulators was no better than predicting none. Where our DFT code holds a lanthanide's 4f shell in the core, it uses pslibrary's PAW files with an added f projector. That projector was set by agreement with VASP, so a repeat in VASP isn't wholly independent.", "caveats": ["The learned potential treated Sm as Y. DFT has Sm with its 4f shell in the core, so the edges leave out any 4f levels.", "By our own rule, a cell is partly crystallised if its cations' strongest Bragg peak is over half a perfect crystal's. Glassy ones have 0.15 to 0.4 of it, and some lie between.", "The hybrid's gaps of these glasses can miss those of real films by about 2 eV either way. Silica's is 9.9 eV against a measured 8.9 (Afanas'ev and Stesmans, 2000), and MgO's barriers on GaN are 2.3 eV for holes and 0.1 for electrons, against a measured 1.2 and 2.8 (Supardan and colleagues, 2019)."], "quench_ps": 13.8, "partly_crystallised": false, "strongest_bragg_peak_of_the_cations": 0.251, "barriers_ev": {"electrons": 1.493, "holes": -0.788}, "r2scan_gap_at_one_k_point_ev": 1.487, "largest_force_left_ev_angstrom": 0.14, "structure_from_learned_potential": {"lattice_angstrom": [[9.567, 5.524, 0.0], [-9.567, 5.524, 0.0], [0.0, 0.0, 48.111]], "sites_fractional": [["Ga", 0.0025, 0.5037, 0.5847], ["Ga", 0.1666, 0.835, 0.5761], ["Ga", 0.004, 0.0023, 0.5827], ["Ga", 0.1617, 0.3327, 0.5848], ["Ga", 0.3405, 0.6745, 0.5857], ["Ga", 0.3328, 0.1701, 0.5837], ["Ga", 0.4995, 0.5018, 0.5761], ["Ga", 0.6713, 0.8395, 0.5823], ["Ga", 0.5012, 0.0028, 0.5844], ["Ga", 0.671, 0.3403, 0.5836], ["Ga", 0.8353, 0.6692, 0.582], ["Ga", 0.8311, 0.1721, 0.5858], ["N", 0.1719, 0.6701, 0.5698], ["N", 0.3343, 0.0042, 0.5701], ["N", 0.1684, 0.1718, 0.5696], ["N", 0.3308, 0.5011, 0.5705], ["N", 0.5026, 0.8375, 0.5699], ["N", 0.5004, 0.3346, 0.5696], ["N", 0.6672, 0.6691, 0.5691], ["N", 0.8384, 0.0073, 0.5703], ["N", 0.6641, 0.17, 0.5701], ["N", 0.8376, 0.5039, 0.5694], ["N", 0.0005, 0.8353, 0.5681], ["N", 0.9995, 0.3363, 0.5704], ["Ga", 0.167, 0.6649, 0.5289], ["Ga", 0.3356, 0.0021, 0.5287], ["Ga", 0.1669, 0.1679, 0.5294], ["Ga", 0.3305, 0.4997, 0.529], ["Ga", 0.4999, 0.8339, 0.5295], ["Ga", 0.5005, 0.3319, 0.5285], ["Ga", 0.6681, 0.6685, 0.5282], ["Ga", 0.8344, 0.0022, 0.5297], ["Ga", 0.667, 0.1669, 0.5298], ["Ga", 0.8343, 0.4999, 0.5293], ["Ga", 0.999, 0.8339, 0.5278], ["Ga", 0.9992, 0.3329, 0.53], ["N", 0.0, 0.5, 0.5159], ["N", 0.1667, 0.8333, 0.5159], ["N", 0.0, 0.0, 0.5159], ["N", 0.1667, 0.3333, 0.5159], ["N", 0.3333, 0.6667, 0.5159], ["N", 0.3333, 0.1667, 0.5159], ["N", 0.5, 0.5, 0.5159], ["N", 0.6667, 0.8333, 0.5159], ["N", 0.5, 0.0, 0.5159], ["N", 0.6667, 0.3333, 0.5159], ["N", 0.8333, 0.6667, 0.5159], ["N", 0.8333, 0.1667, 0.5159], ["Ga", 0.0, 0.5, 0.4752], ["Ga", 0.1667, 0.8333, 0.4752], ["Ga", 0.0, 0.0, 0.4752], ["Ga", 0.1667, 0.3333, 0.4752], ["Ga", 0.3333, 0.6667, 0.4752], ["Ga", 0.3333, 0.1667, 0.4752], ["Ga", 0.5, 0.5, 0.4752], ["Ga", 0.6667, 0.8333, 0.4752], ["Ga", 0.5, 0.0, 0.4752], ["Ga", 0.6667, 0.3333, 0.4752], ["Ga", 0.8333, 0.6667, 0.4752], ["Ga", 0.8333, 0.1667, 0.4752], ["N", 0.1667, 0.6667, 0.4619], ["N", 0.3333, 1.0, 0.4619], ["N", 0.1667, 0.1667, 0.4619], ["N", 0.3333, 0.5, 0.4619], ["N", 0.5, 0.8333, 0.4619], ["N", 0.5, 0.3333, 0.4619], ["N", 0.6667, 0.6667, 0.4619], ["N", 0.8333, 1.0, 0.4619], ["N", 0.6667, 0.1667, 0.4619], ["N", 0.8333, 0.5, 0.4619], ["N", 0.0, 0.8333, 0.4619], ["N", 1.0, 0.3333, 0.4619], ["Ga", 0.1667, 0.6667, 0.4212], ["Ga", 0.3333, 1.0, 0.4212], ["Ga", 0.1667, 0.1667, 0.4212], ["Ga", 0.3333, 0.5, 0.4212], ["Ga", 0.5, 0.8333, 0.4212], ["Ga", 0.5, 0.3333, 0.4212], ["Ga", 0.6667, 0.6667, 0.4212], ["Ga", 0.8333, 1.0, 0.4212], ["Ga", 0.6667, 0.1667, 0.4212], ["Ga", 0.8333, 0.5, 0.4212], ["Ga", 0.0, 0.8333, 0.4212], ["Ga", 1.0, 0.3333, 0.4212], ["N", 0.0, 0.5, 0.4079], ["N", 0.1667, 0.8333, 0.4079], ["N", 0.0, 0.0, 0.4079], ["N", 0.1667, 0.3333, 0.4079], ["N", 0.3333, 0.6667, 0.4079], ["N", 0.3333, 0.1667, 0.4079], ["N", 0.5, 0.5, 0.4079], ["N", 0.6667, 0.8333, 0.4079], ["N", 0.5, 0.0, 0.4079], ["N", 0.6667, 0.3333, 0.4079], ["N", 0.8333, 0.6667, 0.4079], ["N", 0.8333, 0.1667, 0.4079], ["Ga", 0.0, 0.5, 0.3673], ["Ga", 0.1667, 0.8333, 0.3673], ["Ga", 0.0, 0.0, 0.3673], ["Ga", 0.1667, 0.3333, 0.3673], ["Ga", 0.3333, 0.6667, 0.3673], ["Ga", 0.3333, 0.1667, 0.3673], ["Ga", 0.5, 0.5, 0.3673], ["Ga", 0.6667, 0.8333, 0.3673], ["Ga", 0.5, 0.0, 0.3673], ["Ga", 0.6667, 0.3333, 0.3673], ["Ga", 0.8333, 0.6667, 0.3673], ["Ga", 0.8333, 0.1667, 0.3673], ["N", 0.1667, 0.6667, 0.3539], ["N", 0.3333, 1.0, 0.3539], ["N", 0.1667, 0.1667, 0.3539], ["N", 0.3333, 0.5, 0.3539], ["N", 0.5, 0.8333, 0.3539], ["N", 0.5, 0.3333, 0.3539], ["N", 0.6667, 0.6667, 0.3539], ["N", 0.8333, 1.0, 0.3539], ["N", 0.6667, 0.1667, 0.3539], ["N", 0.8333, 0.5, 0.3539], ["N", 0.0, 0.8333, 0.3539], ["N", 1.0, 0.3333, 0.3539], ["H", 0.3333, 1.0, 0.3327], ["H", 0.1667, 0.1667, 0.3327], ["H", 0.3333, 0.5, 0.3327], ["H", 0.5, 0.8333, 0.3327], ["H", 0.6667, 0.6667, 0.3327], ["H", 0.6667, 0.1667, 0.3327], ["H", 0.8333, 0.5, 0.3327], ["H", 0.0, 0.8333, 0.3327], ["H", 1.0, 0.3333, 0.3327], ["Ga", 0.0108, 0.5054, 0.9981], ["Ga", 0.1708, 0.8411, 0.9978], ["Ga", 0.9991, 0.0057, 0.9997], ["Ga", 0.1715, 0.3403, 0.9966], ["Ga", 0.3391, 0.6704, 0.0082], ["Ga", 0.3303, 0.173, 0.0013], ["Ga", 0.5087, 0.5046, 0.0021], ["Ga", 0.6698, 0.8358, 0.9981], ["Ga", 0.4993, 0.0019, 0.0011], ["Ga", 0.6657, 0.3325, 0.0016], ["Ga", 0.8391, 0.673, 0.9991], ["Ga", 0.8314, 0.1675, 0.9981], ["N", 0.1713, 0.6732, 0.0129], ["N", 0.3327, 0.005, 0.0132], ["N", 0.1648, 0.1735, 0.0133], ["N", 0.3366, 0.5018, 0.0137], ["N", 0.504, 0.8379, 0.0143], ["N", 0.5012, 0.3341, 0.0148], ["N", 0.6741, 0.6723, 0.0139], ["N", 0.8326, 0.0032, 0.0132], ["N", 0.6678, 0.1672, 0.0138], ["N", 0.8395, 0.5035, 0.0114], ["N", 0.0041, 0.8387, 0.0124], ["N", 0.0031, 0.3364, 0.0114], ["Ga", 0.1651, 0.6676, 0.0545], ["Ga", 0.3328, 0.0005, 0.0538], ["Ga", 0.1659, 0.1675, 0.0537], ["Ga", 0.3329, 0.4974, 0.0549], ["Ga", 0.5031, 0.8359, 0.055], ["Ga", 0.5, 0.3328, 0.0548], ["Ga", 0.6685, 0.6684, 0.054], ["Ga", 0.8333, 0.0006, 0.0534], ["Ga", 0.6677, 0.1667, 0.0541], ["Ga", 0.8344, 0.501, 0.0532], ["Ga", 0.0005, 0.8344, 0.0533], ["Ga", 0.0004, 0.3331, 0.0528], ["N", 0.0, 0.5, 0.0673], ["N", 0.1667, 0.8333, 0.0673], ["N", 0.0, 0.0, 0.0673], ["N", 0.1667, 0.3333, 0.0673], ["N", 0.3333, 0.6667, 0.0673], ["N", 0.3333, 0.1667, 0.0673], ["N", 0.5, 0.5, 0.0673], ["N", 0.6667, 0.8333, 0.0673], ["N", 0.5, 0.0, 0.0673], ["N", 0.6667, 0.3333, 0.0673], ["N", 0.8333, 0.6667, 0.0673], ["N", 0.8333, 0.1667, 0.0673], ["Ga", 0.0, 0.5, 0.108], ["Ga", 0.1667, 0.8333, 0.108], ["Ga", 0.0, 0.0, 0.108], ["Ga", 0.1667, 0.3333, 0.108], ["Ga", 0.3333, 0.6667, 0.108], ["Ga", 0.3333, 0.1667, 0.108], ["Ga", 0.5, 0.5, 0.108], ["Ga", 0.6667, 0.8333, 0.108], ["Ga", 0.5, 0.0, 0.108], ["Ga", 0.6667, 0.3333, 0.108], ["Ga", 0.8333, 0.6667, 0.108], ["Ga", 0.8333, 0.1667, 0.108], ["N", 0.1667, 0.6667, 0.1213], ["N", 0.3333, 1.0, 0.1213], ["N", 0.1667, 0.1667, 0.1213], ["N", 0.3333, 0.5, 0.1213], ["N", 0.5, 0.8333, 0.1213], ["N", 0.5, 0.3333, 0.1213], ["N", 0.6667, 0.6667, 0.1213], ["N", 0.8333, 1.0, 0.1213], ["N", 0.6667, 0.1667, 0.1213], ["N", 0.8333, 0.5, 0.1213], ["N", 0.0, 0.8333, 0.1213], ["N", 1.0, 0.3333, 0.1213], ["Ga", 0.1667, 0.6667, 0.1619], ["Ga", 0.3333, 1.0, 0.1619], ["Ga", 0.1667, 0.1667, 0.1619], ["Ga", 0.3333, 0.5, 0.1619], ["Ga", 0.5, 0.8333, 0.1619], ["Ga", 0.5, 0.3333, 0.1619], ["Ga", 0.6667, 0.6667, 0.1619], ["Ga", 0.8333, 1.0, 0.1619], ["Ga", 0.6667, 0.1667, 0.1619], ["Ga", 0.8333, 0.5, 0.1619], ["Ga", 0.0, 0.8333, 0.1619], ["Ga", 1.0, 0.3333, 0.1619], ["N", 0.0, 0.5, 0.1753], ["N", 0.1667, 0.8333, 0.1753], ["N", 0.0, 0.0, 0.1753], ["N", 0.1667, 0.3333, 0.1753], ["N", 0.3333, 0.6667, 0.1753], ["N", 0.3333, 0.1667, 0.1753], ["N", 0.5, 0.5, 0.1753], ["N", 0.6667, 0.8333, 0.1753], ["N", 0.5, 0.0, 0.1753], ["N", 0.6667, 0.3333, 0.1753], ["N", 0.8333, 0.6667, 0.1753], ["N", 0.8333, 0.1667, 0.1753], ["Ga", 0.0, 0.5, 0.2159], ["Ga", 0.1667, 0.8333, 0.2159], ["Ga", 0.0, 0.0, 0.2159], ["Ga", 0.1667, 0.3333, 0.2159], ["Ga", 0.3333, 0.6667, 0.2159], ["Ga", 0.3333, 0.1667, 0.2159], ["Ga", 0.5, 0.5, 0.2159], ["Ga", 0.6667, 0.8333, 0.2159], ["Ga", 0.5, 0.0, 0.2159], ["Ga", 0.6667, 0.3333, 0.2159], ["Ga", 0.8333, 0.6667, 0.2159], ["Ga", 0.8333, 0.1667, 0.2159], ["N", 0.1667, 0.6667, 0.2292], ["N", 0.3333, 1.0, 0.2292], ["N", 0.1667, 0.1667, 0.2292], ["N", 0.3333, 0.5, 0.2292], ["N", 0.5, 0.8333, 0.2292], ["N", 0.5, 0.3333, 0.2292], ["N", 0.6667, 0.6667, 0.2292], ["N", 0.8333, 1.0, 0.2292], ["N", 0.6667, 0.1667, 0.2292], ["N", 0.8333, 0.5, 0.2292], ["N", 0.0, 0.8333, 0.2292], ["N", 1.0, 0.3333, 0.2292], ["H", 0.3333, 1.0, 0.2504], ["H", 0.1667, 0.1667, 0.2504], ["H", 0.3333, 0.5, 0.2504], ["H", 0.5, 0.8333, 0.2504], ["H", 0.6667, 0.6667, 0.2504], ["H", 0.6667, 0.1667, 0.2504], ["H", 0.8333, 0.5, 0.2504], ["H", 0.0, 0.8333, 0.2504], ["H", 1.0, 0.3333, 0.2504], ["O", 0.5482, 0.6157, 0.8549], ["Sm", 0.7427, 0.2299, 0.883], ["O", 0.8096, 0.1867, 0.6226], ["O", 0.4296, 0.7998, 0.9102], ["Sm", 0.4647, 0.3873, 0.7591], ["O", 0.1477, 0.8029, 0.9034], ["O", 0.822, 0.1625, 0.9596], ["O", 0.4896, 0.9959, 0.6223], ["O", 0.517, 0.2408, 0.6847], ["O", 0.2969, 0.9999, 0.8465], ["O", 0.408, 0.2747, 0.9097], ["Sm", 0.7748, 0.133, 0.8193], ["O", 0.4778, 0.3069, 0.8531], ["N", 0.8493, 0.771, 0.8985], ["Sm", 0.0956, 0.463, 0.8532], ["Sm", 0.3863, 0.6208, 0.8832], ["O", 0.038, 0.9918, 0.6196], ["O", 0.8996, 0.2805, 0.8512], ["O", 0.686, 0.8435, 0.6199], ["Sm", 0.0364, 0.8873, 0.9322], ["O", 0.6168, 0.4137, 0.7968], ["O", 0.653, 0.7992, 0.6783], ["O", 0.2516, 0.7751, 0.7416], ["Sm", 0.248, 0.1716, 0.8713], ["O", 0.8509, 0.8905, 0.7239], ["O", 0.3282, 0.1806, 0.6217], ["Nb", 0.1703, 0.1711, 0.6412], ["Sm", 0.9516, 0.2939, 0.7498], ["Sm", 0.4785, 0.1638, 0.9418], ["N", 0.5171, 0.4888, 0.9637], ["Sm", 0.84, 0.8383, 0.6477], ["O", 0.5957, 0.1066, 0.8497], ["Sm", 0.0972, 0.5999, 0.7176], ["Sm", 0.1256, 0.2044, 0.8128], ["O", 0.5501, 0.8623, 0.738], ["Sm", 0.2181, 0.6997, 0.9323], ["O", 0.0379, 0.53, 0.9592], ["O", 0.0259, 0.7475, 0.7839], ["Sm", 0.5934, 0.1862, 0.6482], ["Sm", 0.5358, 0.7706, 0.8216], ["N", 0.6527, 0.8263, 0.96], ["Sm", 0.8261, 0.547, 0.7747], ["O", 0.5505, 0.0953, 0.9069], ["Sm", 0.5877, 0.4584, 0.8847], ["O", 0.1772, 0.4831, 0.7401], ["O", 0.7216, 0.1584, 0.7354], ["Sm", 0.4772, 0.1726, 0.8165], ["N", 0.2031, 0.9765, 0.709], ["O", 0.3726, 0.7591, 0.8498], ["O", 0.9619, 0.2208, 0.7915], ["Nb", 0.3663, 0.3774, 0.9421], ["O", 0.7389, 0.9349, 0.8354], ["O", 0.4584, 0.5493, 0.7258], ["O", 0.67, 0.0597, 0.6718], ["Sm", 0.9631, 0.6649, 0.8786], ["Sm", 0.7005, 0.3302, 0.7168], ["Sm", 0.2583, 0.4074, 0.7061], ["O", 0.057, 0.6352, 0.8403], ["O", 0.4766, 0.5945, 0.7895], ["Sm", 0.6748, 0.6796, 0.9372], ["N", 0.2588, 0.2381, 0.7327], ["O", 0.816, 0.0874, 0.9028], ["O", 0.6295, 0.1439, 0.7923], ["Sm", 0.6342, 0.9784, 0.9357], ["N", 0.2387, 0.372, 0.8459], ["O", 0.6714, 0.3688, 0.621], ["Sm", 0.6924, 0.6769, 0.7105], ["N", 0.1591, 0.5133, 0.6787], ["Sm", 0.7182, 0.9869, 0.7107], ["O", 0.4091, 0.8129, 0.7925], ["Sm", 0.3864, 0.6712, 0.756], ["O", 0.6827, 0.5121, 0.7396], ["O", 0.1637, 0.544, 0.895], ["N", 0.7887, 0.4519, 0.8967], ["Sm", 0.5083, 0.0171, 0.7591], ["Nb", 0.3465, 0.1623, 0.7084], ["Sm", 0.9047, 0.2324, 0.6625], ["O", 0.8245, 0.6667, 0.6772], ["O", 0.8517, 0.6745, 0.9592], ["Sm", 0.2235, 0.8136, 0.8156], ["O", 0.4881, 0.2025, 0.7397], ["Sm", 0.8456, 0.5291, 0.6461], ["O", 0.3298, 0.2628, 0.797], ["Sm", 0.4133, 0.9435, 0.8754], ["O", 0.0581, 0.0552, 0.8458], ["N", 0.197, 0.3611, 0.9564], ["Sm", 0.8385, 0.4799, 0.943], ["Sm", 0.4544, 0.4496, 0.8233], ["O", 0.3225, 0.0013, 0.7857], ["O", 0.8021, 0.3544, 0.6747], ["O", 0.9699, 0.0603, 0.6638], ["Sm", 0.0429, 0.0588, 0.7062], ["O", 0.9696, 0.2091, 0.7093], ["N", 0.2491, 0.2242, 0.6766], ["Sm", 0.9984, 0.1768, 0.9361], ["O", 0.1745, 0.8399, 0.9596], ["O", 0.4749, 0.5352, 0.9122], ["Nb", 0.1809, 0.5187, 0.6397], ["O", 0.4867, 0.9964, 0.9631], ["Sm", 0.1648, 0.9012, 0.7547], ["Sm", 0.5396, 0.8521, 0.6468], ["O", 0.6608, 0.3197, 0.9629], ["N", 0.0254, 0.5238, 0.6235], ["O", 0.9987, 0.0163, 0.9614], ["N", 0.1511, 0.3255, 0.6258], ["O", 0.325, 0.1947, 0.9626], ["N", 0.3511, 0.6677, 0.6246], ["Sm", 0.8799, 0.9637, 0.8742], ["O", 0.8452, 0.6879, 0.6191], ["O", 0.0813, 0.0796, 0.9047], ["N", 0.9073, 0.4649, 0.7423]]}, "structure_after_r2scan": {"lattice_angstrom": [[9.567, 5.524, 0.0], [-9.567, 5.524, 0.0], [0.0, 0.0, 48.111]], "sites_fractional": [["Ga", 0.0024, 0.5003, 0.5841], ["Ga", 0.1656, 0.8337, 0.5768], ["Ga", 0.0049, 0.9989, 0.5824], ["Ga", 0.1609, 0.3291, 0.5843], ["Ga", 0.3391, 0.6707, 0.5845], ["Ga", 0.334, 0.168, 0.5831], ["Ga", 0.4985, 0.4998, 0.5766], ["Ga", 0.6692, 0.8364, 0.5825], ["Ga", 0.499, 0.9982, 0.584], ["Ga", 0.6709, 0.3386, 0.583], ["Ga", 0.8339, 0.6655, 0.5812], ["Ga", 0.8287, 0.1687, 0.585], ["N", 0.1709, 0.6688, 0.5696], ["N", 0.3332, 0.0015, 0.5697], ["N", 0.1687, 0.169, 0.5694], ["N", 0.3296, 0.4976, 0.5699], ["N", 0.5022, 0.8348, 0.5694], ["N", 0.5007, 0.3338, 0.5692], ["N", 0.6659, 0.6669, 0.5689], ["N", 0.8382, 0.0039, 0.5705], ["N", 0.6618, 0.1672, 0.5697], ["N", 0.8378, 0.5012, 0.5689], ["N", 0.9994, 0.8322, 0.5677], ["N", 0.9984, 0.3323, 0.5699], ["Ga", 0.1669, 0.6652, 0.529], ["Ga", 0.3352, 0.0015, 0.5288], ["Ga", 0.1669, 0.1676, 0.5293], ["Ga", 0.3307, 0.4993, 0.529], ["Ga", 0.5001, 0.8337, 0.5294], ["Ga", 0.5005, 0.3321, 0.5286], ["Ga", 0.6676, 0.6682, 0.5283], ["Ga", 0.8344, 0.0019, 0.5299], ["Ga", 0.6665, 0.1666, 0.5297], ["Ga", 0.8343, 0.4995, 0.5291], ["Ga", 0.9992, 0.8336, 0.5278], ["Ga", 0.9992, 0.3325, 0.5298], ["N", 0.0, 0.5, 0.5159], ["N", 0.1667, 0.8333, 0.5159], ["N", 0.0, 0.0, 0.5159], ["N", 0.1667, 0.3333, 0.5159], ["N", 0.3333, 0.6667, 0.5159], ["N", 0.3333, 0.1667, 0.5159], ["N", 0.5, 0.5, 0.5159], ["N", 0.6667, 0.8333, 0.5159], ["N", 0.5, 0.0, 0.5159], ["N", 0.6667, 0.3333, 0.5159], ["N", 0.8333, 0.6667, 0.5159], ["N", 0.8333, 0.1667, 0.5159], ["Ga", 0.0, 0.5, 0.4752], ["Ga", 0.1667, 0.8333, 0.4752], ["Ga", 0.0, 0.0, 0.4752], ["Ga", 0.1667, 0.3333, 0.4752], ["Ga", 0.3333, 0.6667, 0.4752], ["Ga", 0.3333, 0.1667, 0.4752], ["Ga", 0.5, 0.5, 0.4752], ["Ga", 0.6667, 0.8333, 0.4752], ["Ga", 0.5, 0.0, 0.4752], ["Ga", 0.6667, 0.3333, 0.4752], ["Ga", 0.8333, 0.6667, 0.4752], ["Ga", 0.8333, 0.1667, 0.4752], ["N", 0.1667, 0.6667, 0.4619], ["N", 0.3333, 1.0, 0.4619], ["N", 0.1667, 0.1667, 0.4619], ["N", 0.3333, 0.5, 0.4619], ["N", 0.5, 0.8333, 0.4619], ["N", 0.5, 0.3333, 0.4619], ["N", 0.6667, 0.6667, 0.4619], ["N", 0.8333, 1.0, 0.4619], ["N", 0.6667, 0.1667, 0.4619], ["N", 0.8333, 0.5, 0.4619], ["N", 0.0, 0.8333, 0.4619], ["N", 1.0, 0.3333, 0.4619], ["Ga", 0.1667, 0.6667, 0.4212], ["Ga", 0.3333, 1.0, 0.4212], ["Ga", 0.1667, 0.1667, 0.4212], ["Ga", 0.3333, 0.5, 0.4212], ["Ga", 0.5, 0.8333, 0.4212], ["Ga", 0.5, 0.3333, 0.4212], ["Ga", 0.6667, 0.6667, 0.4212], ["Ga", 0.8333, 1.0, 0.4212], ["Ga", 0.6667, 0.1667, 0.4212], ["Ga", 0.8333, 0.5, 0.4212], ["Ga", 0.0, 0.8333, 0.4212], ["Ga", 1.0, 0.3333, 0.4212], ["N", 0.0, 0.5, 0.4079], ["N", 0.1667, 0.8333, 0.4079], ["N", 0.0, 0.0, 0.4079], ["N", 0.1667, 0.3333, 0.4079], ["N", 0.3333, 0.6667, 0.4079], ["N", 0.3333, 0.1667, 0.4079], ["N", 0.5, 0.5, 0.4079], ["N", 0.6667, 0.8333, 0.4079], ["N", 0.5, 0.0, 0.4079], ["N", 0.6667, 0.3333, 0.4079], ["N", 0.8333, 0.6667, 0.4079], ["N", 0.8333, 0.1667, 0.4079], ["Ga", 0.0, 0.5, 0.3673], ["Ga", 0.1667, 0.8333, 0.3673], ["Ga", 0.0, 0.0, 0.3673], ["Ga", 0.1667, 0.3333, 0.3673], ["Ga", 0.3333, 0.6667, 0.3673], ["Ga", 0.3333, 0.1667, 0.3673], ["Ga", 0.5, 0.5, 0.3673], ["Ga", 0.6667, 0.8333, 0.3673], ["Ga", 0.5, 0.0, 0.3673], ["Ga", 0.6667, 0.3333, 0.3673], ["Ga", 0.8333, 0.6667, 0.3673], ["Ga", 0.8333, 0.1667, 0.3673], ["N", 0.1667, 0.6667, 0.3539], ["N", 0.3333, 1.0, 0.3539], ["N", 0.1667, 0.1667, 0.3539], ["N", 0.3333, 0.5, 0.3539], ["N", 0.5, 0.8333, 0.3539], ["N", 0.5, 0.3333, 0.3539], ["N", 0.6667, 0.6667, 0.3539], ["N", 0.8333, 1.0, 0.3539], ["N", 0.6667, 0.1667, 0.3539], ["N", 0.8333, 0.5, 0.3539], ["N", 0.0, 0.8333, 0.3539], ["N", 1.0, 0.3333, 0.3539], ["H", 0.3333, 1.0, 0.3327], ["H", 0.1667, 0.1667, 0.3327], ["H", 0.3333, 0.5, 0.3327], ["H", 0.5, 0.8333, 0.3327], ["H", 0.6667, 0.6667, 0.3327], ["H", 0.6667, 0.1667, 0.3327], ["H", 0.8333, 0.5, 0.3327], ["H", 0.0, 0.8333, 0.3327], ["H", 1.0, 0.3333, 0.3327], ["Ga", 0.0063, 0.5018, 0.9998], ["Ga", 0.1707, 0.8397, 0.9982], ["Ga", 0.9973, 0.0024, 0.9999], ["Ga", 0.1674, 0.3369, 0.9967], ["Ga", 0.3376, 0.6678, 0.0081], ["Ga", 0.3267, 0.172, 0.0035], ["Ga", 0.5048, 0.501, 0.003], ["Ga", 0.6712, 0.8323, 0.9987], ["Ga", 0.4999, 0.9946, 0.0024], ["Ga", 0.6491, 0.3181, 0.002], ["Ga", 0.8348, 0.663, 0.9989], ["Ga", 0.8296, 0.1674, 0.998], ["N", 0.17, 0.672, 0.0133], ["N", 0.3337, 0.0037, 0.0135], ["N", 0.1597, 0.1702, 0.0143], ["N", 0.3328, 0.4985, 0.0141], ["N", 0.5048, 0.8314, 0.0153], ["N", 0.4956, 0.3314, 0.0164], ["N", 0.6732, 0.6677, 0.0142], ["N", 0.832, 0.0032, 0.0132], ["N", 0.6653, 0.1614, 0.0145], ["N", 0.8297, 0.4913, 0.0117], ["N", 0.0012, 0.8331, 0.0122], ["N", 0.001, 0.3335, 0.0123], ["Ga", 0.1652, 0.6677, 0.0545], ["Ga", 0.333, 0.0004, 0.0539], ["Ga", 0.1646, 0.1673, 0.0541], ["Ga", 0.3324, 0.497, 0.0548], ["Ga", 0.5031, 0.8348, 0.0553], ["Ga", 0.4999, 0.3329, 0.0556], ["Ga", 0.6686, 0.6679, 0.054], ["Ga", 0.8332, 0.0011, 0.0532], ["Ga", 0.6678, 0.1663, 0.0543], ["Ga", 0.8325, 0.499, 0.0531], ["Ga", 0.9998, 0.8336, 0.0531], ["Ga", 0.0001, 0.3322, 0.0529], ["N", 0.0, 0.5, 0.0673], ["N", 0.1667, 0.8333, 0.0673], ["N", 0.0, 0.0, 0.0673], ["N", 0.1667, 0.3333, 0.0673], ["N", 0.3333, 0.6667, 0.0673], ["N", 0.3333, 0.1667, 0.0673], ["N", 0.5, 0.5, 0.0673], ["N", 0.6667, 0.8333, 0.0673], ["N", 0.5, 0.0, 0.0673], ["N", 0.6667, 0.3333, 0.0673], ["N", 0.8333, 0.6667, 0.0673], ["N", 0.8333, 0.1667, 0.0673], ["Ga", 0.0, 0.5, 0.108], ["Ga", 0.1667, 0.8333, 0.108], ["Ga", 0.0, 0.0, 0.108], ["Ga", 0.1667, 0.3333, 0.108], ["Ga", 0.3333, 0.6667, 0.108], ["Ga", 0.3333, 0.1667, 0.108], ["Ga", 0.5, 0.5, 0.108], ["Ga", 0.6667, 0.8333, 0.108], ["Ga", 0.5, 0.0, 0.108], ["Ga", 0.6667, 0.3333, 0.108], ["Ga", 0.8333, 0.6667, 0.108], ["Ga", 0.8333, 0.1667, 0.108], ["N", 0.1667, 0.6667, 0.1213], ["N", 0.3333, 1.0, 0.1213], ["N", 0.1667, 0.1667, 0.1213], ["N", 0.3333, 0.5, 0.1213], ["N", 0.5, 0.8333, 0.1213], ["N", 0.5, 0.3333, 0.1213], ["N", 0.6667, 0.6667, 0.1213], ["N", 0.8333, 1.0, 0.1213], ["N", 0.6667, 0.1667, 0.1213], ["N", 0.8333, 0.5, 0.1213], ["N", 0.0, 0.8333, 0.1213], ["N", 1.0, 0.3333, 0.1213], ["Ga", 0.1667, 0.6667, 0.1619], ["Ga", 0.3333, 1.0, 0.1619], ["Ga", 0.1667, 0.1667, 0.1619], ["Ga", 0.3333, 0.5, 0.1619], ["Ga", 0.5, 0.8333, 0.1619], ["Ga", 0.5, 0.3333, 0.1619], ["Ga", 0.6667, 0.6667, 0.1619], ["Ga", 0.8333, 1.0, 0.1619], ["Ga", 0.6667, 0.1667, 0.1619], ["Ga", 0.8333, 0.5, 0.1619], ["Ga", 0.0, 0.8333, 0.1619], ["Ga", 1.0, 0.3333, 0.1619], ["N", 0.0, 0.5, 0.1753], ["N", 0.1667, 0.8333, 0.1753], ["N", 0.0, 0.0, 0.1753], ["N", 0.1667, 0.3333, 0.1753], ["N", 0.3333, 0.6667, 0.1753], ["N", 0.3333, 0.1667, 0.1753], ["N", 0.5, 0.5, 0.1753], ["N", 0.6667, 0.8333, 0.1753], ["N", 0.5, 0.0, 0.1753], ["N", 0.6667, 0.3333, 0.1753], ["N", 0.8333, 0.6667, 0.1753], ["N", 0.8333, 0.1667, 0.1753], ["Ga", 0.0, 0.5, 0.2159], ["Ga", 0.1667, 0.8333, 0.2159], ["Ga", 0.0, 0.0, 0.2159], ["Ga", 0.1667, 0.3333, 0.2159], ["Ga", 0.3333, 0.6667, 0.2159], ["Ga", 0.3333, 0.1667, 0.2159], ["Ga", 0.5, 0.5, 0.2159], ["Ga", 0.6667, 0.8333, 0.2159], ["Ga", 0.5, 0.0, 0.2159], ["Ga", 0.6667, 0.3333, 0.2159], ["Ga", 0.8333, 0.6667, 0.2159], ["Ga", 0.8333, 0.1667, 0.2159], ["N", 0.1667, 0.6667, 0.2292], ["N", 0.3333, 1.0, 0.2292], ["N", 0.1667, 0.1667, 0.2292], ["N", 0.3333, 0.5, 0.2292], ["N", 0.5, 0.8333, 0.2292], ["N", 0.5, 0.3333, 0.2292], ["N", 0.6667, 0.6667, 0.2292], ["N", 0.8333, 1.0, 0.2292], ["N", 0.6667, 0.1667, 0.2292], ["N", 0.8333, 0.5, 0.2292], ["N", 0.0, 0.8333, 0.2292], ["N", 1.0, 0.3333, 0.2292], ["H", 0.3333, 1.0, 0.2504], ["H", 0.1667, 0.1667, 0.2504], ["H", 0.3333, 0.5, 0.2504], ["H", 0.5, 0.8333, 0.2504], ["H", 0.6667, 0.6667, 0.2504], ["H", 0.6667, 0.1667, 0.2504], ["H", 0.8333, 0.5, 0.2504], ["H", 0.0, 0.8333, 0.2504], ["H", 1.0, 0.3333, 0.2504], ["O", 0.5323, 0.6015, 0.857], ["Sm", 0.709, 0.1958, 0.8831], ["O", 0.7961, 0.1768, 0.6214], ["O", 0.4137, 0.7581, 0.9103], ["Sm", 0.4558, 0.3652, 0.7593], ["O", 0.1536, 0.7997, 0.9037], ["O", 0.8195, 0.1837, 0.9594], ["O", 0.4774, 0.9812, 0.6215], ["O", 0.5191, 0.2462, 0.6843], ["O", 0.2785, 0.9739, 0.8451], ["O", 0.3855, 0.2497, 0.9128], ["Sm", 0.7692, 0.1124, 0.8186], ["O", 0.4834, 0.2812, 0.8561], ["N", 0.8337, 0.7296, 0.8983], ["Sm", 0.0746, 0.4331, 0.8407], ["Sm", 0.3377, 0.5598, 0.8822], ["O", 0.05, 0.9842, 0.6185], ["O", 0.8703, 0.2726, 0.8508], ["O", 0.6772, 0.8358, 0.62], ["Sm", 0.0146, 0.8594, 0.9323], ["O", 0.6093, 0.3915, 0.7993], ["O", 0.6597, 0.7932, 0.6788], ["O", 0.246, 0.7736, 0.7436], ["Sm", 0.2378, 0.1396, 0.8727], ["O", 0.8603, 0.881, 0.7285], ["O", 0.3382, 0.1807, 0.621], ["Nb", 0.1753, 0.1659, 0.6397], ["Sm", 0.9604, 0.2925, 0.7516], ["Sm", 0.4092, 0.0899, 0.9443], ["N", 0.5098, 0.4741, 0.9654], ["Sm", 0.8399, 0.833, 0.6473], ["O", 0.5719, 0.0444, 0.8482], ["Sm", 0.094, 0.6059, 0.7162], ["Sm", 0.1135, 0.1658, 0.8127], ["O", 0.5508, 0.8418, 0.7362], ["Sm", 0.2066, 0.6765, 0.934], ["O", 0.0317, 0.5225, 0.9618], ["O", 0.0144, 0.7542, 0.7834], ["Sm", 0.5852, 0.1798, 0.6466], ["Sm", 0.5228, 0.7553, 0.8229], ["N", 0.6718, 0.8223, 0.9608], ["Sm", 0.8275, 0.5363, 0.7796], ["O", 0.5092, 0.0561, 0.9071], ["Sm", 0.5828, 0.4401, 0.8882], ["O", 0.1735, 0.4765, 0.7382], ["O", 0.7251, 0.1493, 0.7371], ["Sm", 0.4699, 0.1471, 0.8169], ["N", 0.2162, 0.9591, 0.7042], ["O", 0.324, 0.7035, 0.8476], ["O", 0.9926, 0.2718, 0.7991], ["Nb", 0.3572, 0.3617, 0.944], ["O", 0.746, 0.9111, 0.8309], ["O", 0.4518, 0.5252, 0.7262], ["O", 0.6672, 0.0553, 0.672], ["Sm", 0.9613, 0.6178, 0.8797], ["Sm", 0.7025, 0.3231, 0.7179], ["Sm", 0.2494, 0.3901, 0.7041], ["O", 0.0129, 0.5999, 0.8343], ["O", 0.4654, 0.5755, 0.7908], ["Sm", 0.6666, 0.6558, 0.9376], ["N", 0.2396, 0.1999, 0.7322], ["O", 0.7964, 0.0616, 0.9018], ["O", 0.6244, 0.1251, 0.791], ["Sm", 0.6128, 0.9429, 0.9335], ["N", 0.2255, 0.3338, 0.8486], ["O", 0.6729, 0.3703, 0.6201], ["Sm", 0.6938, 0.6683, 0.7132], ["N", 0.166, 0.5161, 0.6772], ["Sm", 0.7289, 0.9853, 0.7108], ["O", 0.4022, 0.8024, 0.7919], ["Sm", 0.3796, 0.6534, 0.7559], ["O", 0.6823, 0.5, 0.7429], ["O", 0.1153, 0.5276, 0.8917], ["N", 0.7713, 0.4166, 0.9011], ["Sm", 0.4928, 0.9935, 0.757], ["Nb", 0.3458, 0.1474, 0.7061], ["Sm", 0.9111, 0.2339, 0.6605], ["O", 0.8423, 0.6719, 0.6797], ["O", 0.8445, 0.6465, 0.9603], ["Sm", 0.2022, 0.7932, 0.8127], ["O", 0.4812, 0.185, 0.7383], ["Sm", 0.8523, 0.5275, 0.6466], ["O", 0.3227, 0.2402, 0.7978], ["Sm", 0.3748, 0.8941, 0.8756], ["O", 0.0449, 0.0163, 0.8461], ["N", 0.1903, 0.3589, 0.9567], ["Sm", 0.81, 0.4128, 0.9466], ["Sm", 0.4533, 0.4295, 0.8252], ["O", 0.311, 0.9906, 0.7847], ["O", 0.8052, 0.3506, 0.6755], ["O", 0.975, 0.0606, 0.6612], ["Sm", 0.0419, 0.0379, 0.7039], ["O", 0.9776, 0.2037, 0.7087], ["N", 0.2527, 0.2133, 0.6747], ["Sm", 0.989, 0.1669, 0.9348], ["O", 0.1884, 0.8517, 0.9598], ["O", 0.4525, 0.51, 0.914], ["Nb", 0.1831, 0.5114, 0.6384], ["O", 0.4768, 0.9536, 0.9655], ["Sm", 0.1513, 0.9121, 0.7532], ["Sm", 0.5268, 0.8389, 0.6488], ["O", 0.6042, 0.268, 0.9649], ["N", 0.0239, 0.5097, 0.6228], ["O", 0.9949, 0.0111, 0.9621], ["N", 0.1524, 0.3192, 0.625], ["O", 0.3043, 0.1862, 0.9659], ["N", 0.3506, 0.6564, 0.6229], ["Sm", 0.8599, 0.9227, 0.8732], ["O", 0.8442, 0.6825, 0.618], ["O", 0.0581, 0.0485, 0.9047], ["N", 0.913, 0.4616, 0.7446]]}, "definitions": "The barrier for holes is the channel's valence edge less the insulator's, and that for electrons is the insulator's conduction edge less the channel's. By our own rule, the glass's valence edge passes over one filled level for every 20 anions, which in oxides usually puts it 0.2 to 0.7 eV under the highest, and with nitrogen can put it further. Its conduction edge passes over up to as many empty levels that are spread over fewer than ten atoms.", "run_times": ["r²SCAN and HSE06 on the channel's crystal in our DFT code (4 atoms): 11 s on 16 vCPUs (Intel Xeon).", "melt, quench and vibrations of the glass with PET-MAD, 6 runs (98 atoms): 893 to 1,673 s each on 4 vCPUs (Intel Xeon).", "r²SCAN relaxation of the glass in our DFT code, 6 runs (98 atoms): 257 to 866 s each on 16 vCPUs (AMD EPYC, Intel Xeon).", "levels of the glass in our DFT code, once with HSE06 and twice with dielectric-dependent PBE0, 6 runs (98 atoms): 407 to 1,509 s each on 16 vCPUs (Intel Xeon).", "melt and quench of the insulator on the channel with PET-MAD, 10 runs (279 atoms): 781 to 1,547 s each on 16 vCPUs (AMD EPYC, Intel Xeon).", "r²SCAN relaxation of the stack in our DFT code, 10 runs (369 atoms): 558 to 919 s each on 16 vCPUs (AMD EPYC, Intel Xeon)."]}